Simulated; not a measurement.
{"formula": "NaLiCu2I4", "space_group": "I-42m", "property": "spin–orbit splittings at the band edges", "method": {"name": "r²SCAN with spin–orbit coupling", "program": "dft", "known_error": "In our tests on 11 semiconductors with no atom heavier than tellurium, r²SCAN's split-off energies were typically 5% under the measured ones (in Carrier and Wei, arXiv:cond-mat/0403409), while its gaps are usually too narrow, and its spin splittings have had only one test against measurement (Sakano et al., arXiv:1205.3005)."}, "notes": ["The bands, and so the gap, were made self-consistent with spin–orbit coupling, with no atom moved.", "The remaining notes are on the crystal's structure and ground state.", "r²SCAN binds monovalent Cu in halides too weakly against divalent Cu and the metal, by 0.3 to 0.5 eV for each Cu atom in our tests against measurement. So it makes the real CuCl, CuBr and CuI unstable, and halides with less Cu too stable.", "r²SCAN+rVV10 puts Cu's and Ag's filled d levels too high, so such a compound's gap is typically 1 to 2 eV too narrow, and can close.", "With spin–orbit coupling a gap in r²SCAN+rVV10 is usually too narrow, so it needn't be nearer the real one than the gap without."], "values": {"r²SCAN_gap_without_the_coupling_eV": 2.4, "r²SCAN_gap_with_the_coupling_eV": 2.29, "valence_top_at": "Γ", "conduction_bottom_at": "Γ", "valence_split_off_energy_eV": 0.28, "valence_spin_splitting_meV": 0, "valence_spin_splitting_coefficient_α_eV_Å": 0.13, "conduction_spin_splitting_meV": 0, "conduction_spin_splitting_coefficient_α_eV_Å": "under 0.05"}, "structure": {"cell": {"a": 6.23, "c": 12.933}, "sites": [["Na", "2a", 0, 0, 0], ["Li", "2b", 0, 0, 0.5], ["Cu", "4d", 0, 0.5, 0.25], ["I", "8i", 0.2334, 0.2334, 0.3598]], "relaxed_in": "r²SCAN+rVV10", "starting_structure": "a calculated one from the Alexandria database"}, "ground_state": {"method": "r²SCAN+rVV10", "program": "dft", "energy_above_hull_meV_per_atom": 78, "magnetic_order": "none"}, "notes_on_the_results": {"notes": ["Without the coupling, the valence edge at Γ has three levels within 23 meV. With it, the second pair of levels there lies 12 meV lower than the first, and the third 284 meV lower. That fits one threefold level which the crystal field has split, with a split-off energy of 277 meV, though the levels' orbitals weren't examined.", "Without the coupling, the conduction edge isn't a threefold level that lies clear of the other bands, so it gets no split-off energy.", "Spins at the valence edge: the band's two branches lie within 1 meV of each other. Near Γ they part by 2αk, with a linear coefficient α of 0.13 eV Å across [0 0 1] and next to nothing along it. The two branches carry next to no spin.", "Spins at the conduction edge: the band's two branches lie within 1 meV of each other. Near Γ they have no splitting that is linear in k, or one with a coefficient under 0.05 eV Å. The fit gives about 0.030, which is too small to be resolved here."]}, "run_times": {"this_property": ["r²SCAN single point, 2 runs (8 atoms): 12 s (147 k-points) and 16 s (36 k-points) on 4 vCPUs (Intel Xeon).", "r²SCAN single point with band energies, 2 runs (8 atoms, 36 k-points): 5 s (bands at 3 k-points) and 12 s (bands at 39 k-points) on 4 vCPUs (Intel Xeon).", "r²SCAN+SOC single point with band energies (8 atoms, 36 k-points, with a search for the band edges over many further k-points): 34 s on 16 vCPUs (Intel Xeon).", "Together these used 12 vCPU-minutes."]}}